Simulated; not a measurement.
{"formula": "BaCaNi3Ge2", "space_group": "Pmma", "property": "Bader charges", "method": {"name": "r²SCAN, with Bader's analysis of the density", "program": "our DFT code", "known_error": "In our tests on over 100 crystals, our DFT code's and VASP's mean charges of an element differed by 0.01 e in the median, and by about 0.3 e at most, in perchlorates, where our DFT code's match a calculation with all the electrons."}, "notes": ["Sites are numbered by element in the order of the structure's list, and are given only where an element's atoms differ by 0.05 e or more.", "A Bader charge is not an oxidation state: in a salt it's usually smaller, and in an alloy it also counts how the atoms share the space.", "Our own script averages the atoms' charges, and gives any maximum of the density on a bond between two like atoms of a non-metal or metalloid to those atoms.", "Electrons between the atoms, as in an electride, count as an atom's unless the density has a maximum there."], "structure": {"cell": {"a": 9.476, "b": 4.041, "c": 7.318}, "sites": [["Ba", "2a", 0, 0, 0], ["Ca", "2f", 0.25, 0.5, 0.3384], ["Ni", "2e", 0.25, 0, 0.6584], ["Ni", "4j", 0.0744, 0.5, 0.637], ["Ge", "2c", 0, 0, 0.5], ["Ge", "2f", 0.25, 0.5, 0.8548]], "relaxed_in": "r²SCAN", "starting_structure": "a calculated one, made by putting other elements into a structure from the Materials Project or the Crystallography Open Database and relaxing it with the learned potential PET-OMat"}, "values": {"mean_charges_e": {"Ba": 1.15, "Ca": 1.33, "Ni": -0.39, "Ge": -0.66}, "charges_of_unlike_sites_e": {"Ni1": -0.25, "Ni2": -0.46, "Ge1": -0.51, "Ge2": -0.81}, "mean_basin_volumes_Å3": {"Ba": 27.7, "Ca": 15.8, "Ni": 15.8, "Ge": 24.6}}, "ground_state": {"method": "r²SCAN", "program": "our DFT code", "energy_above_hull_meV_per_atom": 44, "magnetic_order": "none"}, "run_times": {"this_property": ["Our DFT code, r²SCAN single point with Bader charges (14 atoms, 320 k-points): 20 s on 16 vCPUs (AMD EPYC)."]}}